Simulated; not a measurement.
{"formula": "CaCu2S2", "space_group": "I4_1/amd", "property": "relaxed structure and formation energy", "method": {"name": "r²SCAN", "program": "dft", "known_error": "On compounds other than oxides and halides in our tests, it missed measured formation enthalpies by 0.06 eV per atom and volumes by 1.6% on average. Its competing phases and elements may have used any of our builds. Put on one zero, their energies agreed within 0.13 meV per atom in nine of ten, but about one magnetic run in fifty ended in another state."}, "notes": ["A learned potential took the relaxation's first steps, and DFT finished it. No distortion of lower symmetry was looked for, except any that an order of spins or orbitals brings, so the crystal may be unstable against one.", "The hull is built from a list of measured and predicted phases of these elements, in the same method. Most of those were relaxed by a learned potential and then loosely by DFT, which in a few left the potential's cell as it was.", "In our tests the cohesive energies of 22 transition metals missed by 0.4 eV per atom on average, and a compound carries its elements' errors in proportion.", "The formation energy is relative to fcc Ca, fcc Cu and orthorhombic S₈.", "r²SCAN puts Cu's and Ag's filled d levels too high, so such a compound's gap is typically 0.6 to 1.1 eV too narrow, and can close."], "values": {"formation_energy_eV_per_atom": -1.049, "energy_above_hull_meV_per_atom": 69, "cohesive_energy_eV_per_atom": 4.21, "band_gap_eV": 1.84, "gap_is_direct": true, "least_direct_gap_eV": 1.84, "density_g_per_cm3": 3.9, "volume_Å3_per_atom": 19.7, "magnetic_order": "none", "dimensions_of_bonding": 3, "is_polar": false, "nearest_neighbours_Å": {"Cu–S": 2.15, "Ca–S": 2.82}, "neighbours": {"Ca": "6 S (2 at 2.82 and 4 at 2.90 Å) [CaS₆ octahedron]", "Cu": "2 S at 2.15 Å (180° apart) and 2 Cu at 2.89 Å", "S": "2 Cu at 2.15 Å (85° apart) and 3 Ca (1 at 2.82 and 2 at 2.90 Å)"}, "shortest_distances_of_other_pairs_Å": {"Ca–Cu": 3.55}, "lowest_mixture_of_other_formulas": [{"formula": "Cu3S2", "space_group": "P-42_1m", "share_of_atoms": 0.5, "formation_energy_eV_per_atom": -0.267, "structure_is_by_analogy": true}, {"formula": "CaS", "space_group": "Fm-3m", "share_of_atoms": 0.4, "formation_energy_eV_per_atom": -2.461, "structure_is_from": "the Materials Project"}, {"formula": "Cu", "share_of_atoms": 0.1}], "energy_above_that_mixture_meV_per_atom": 69}, "structure": {"origin_choice": 2, "cell": {"a": 5.788, "c": 11.76}, "sites": [["Ca", "4a", 0, 0.75, 0.125], ["Cu", "8d", 0, 0, 0.5], ["S", "8e", 0, 0.25, 0.1151]], "relaxed_in": "r²SCAN", "before_relaxation": {"source": "a calculated one from the Alexandria database", "space_group": "I4_1/amd", "origin_choice": 2, "cell": {"a": 5.823, "c": 11.82}, "sites": [["Ca", "4a", 0, 0.75, 0.125], ["Cu", "8d", 0, 0, 0.5], ["S", "8e", 0, 0.25, 0.1149]]}}, "notes_on_the_results": {"notes": ["Through its 6 S, Ca shares edges with 4 Ca, and corners with 4 Ca (Ca–S–Ca 175°). That count leaves out Cu.", "Another structure of this formula, a measured one (COD 4001658) in space group P-3m1, lies 52 meV per atom below the crystal. That structure has a formation energy of −1.101 eV per atom and 17.1 Å³ per atom, and is listed with 5 atoms in its primitive cell. On its own mesh of k-points, that structure's gap is 1.6 eV in r²SCAN.", "No moments survive from a start with parallel spins.", "The band gap is direct, at Γ."]}, "run_times": {"relaxation_and_ground_state": ["The learned potential PET-MAD, first guess at the structure, which DFT may not use (10 atoms): 13 s on 4 vCPUs (AMD EPYC).", "r²SCAN single point, 2 runs (10 atoms): 9 s (200 k-points) and 12 s (75 k-points, spin-polarised) on 4 vCPUs (AMD EPYC).", "r²SCAN relaxation (10 atoms, 75 k-points, 4 steps): 9 s on 4 vCPUs (AMD EPYC).", "r²SCAN single point with band energies, 2 runs (10 atoms, 75 k-points): 7 s (bands at 3 k-points) and 13 s (bands at 49 k-points) on 4 vCPUs (AMD EPYC).", "Together these used 4.2 vCPU-minutes."]}}